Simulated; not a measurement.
{"formula": "SrMnSbF", "space_group": "P4/nmm", "property": "core-level binding energy in X-ray photoemission", "of": {"line": "F 1s"}, "method": {"name": "HSE06 without the valence electrons' spin–orbit coupling, with a core electron taken out of one atom in a supercell of 64 atoms, and the valence electrons relaxed (ΔSCF)", "program": "dft", "known_error": "In our tests without moments, this calculation in HSE06 missed 25 measured lines of B to Ti by 0.45 eV on average, mostly on the low side."}, "notes": ["The spins were started in the crystal's antiferromagnetic order.", "Counted from the valence band's top, an energy tells as much of that top as of the atom's charge, and a spectrum that is counted from the Fermi level would lie higher.", "If the valence band's top is mainly of the p states of Sb, spin–orbit coupling would raise it, and the energy with it, by tenths of an eV.", "The energies are the calculation's own, with no measured line to set their scale. In the supercell, the DFT code's search for a lower state of the electrons was off. Satellites, vibrations and surfaces are left out.", "The remaining notes are on the crystal's structure and ground state.", "r²SCAN can choose the wrong magnetic order, or give one to a crystal that really has none."], "caution": "The crystal's structure or ground state is in some doubt; see the notes after the results.", "values": {"binding_energy_from_the_valence_band_top_eV": 683.91, "counted_from": "the valence band's top"}, "structure": {"origin_choice": 2, "cell": {"a": 4.319, "c": 9.483}, "sites": [["Sr", "2c", 0.25, 0.25, 0.3639], ["Mn", "2a", 0.75, 0.25, 0], ["Sb", "2c", 0.25, 0.25, 0.8222], ["F", "2b", 0.75, 0.25, 0.5]], "relaxed_in": "r²SCAN", "starting_structure": "a calculated one from the Materials Project"}, "ground_state": {"method": "r²SCAN", "program": "dft", "energy_above_hull_meV_per_atom": 0, "magnetic_order": "antiferromagnetic"}, "notes_on_the_results": {"notes": ["The same calculation in plain r²SCAN gives 685.21 eV. Part of that difference is the core's own, and alike in all of the element's crystals.", "The hole leaves the supercell charged. The DFT code adds 0.25 eV for its periodic images, with the electrons' permittivity of 5.4 to 8.8 that it gives in PBEsol+U.", "The remaining notes are on the crystal's structure and ground state.", "Without a U, the gap in r²SCAN of a compound with moments on an open d shell can be several times too narrow."]}, "run_times": {"this_property": ["HSE06 single point (8 atoms, 64 k-points, spin-polarised): 41 s on 16 vCPUs (AMD EPYC).", "PBEsol+U DFPT permittivity and Born charges with their ground state (8 atoms, 192 k-points, 1,176-point k-mesh for the field's response in a reduced basis, 2,048-point k-mesh for the sum of the electric susceptibility, spin-polarised): 1.9 min on 16 vCPUs (AMD EPYC).", "pydefect, image-charge correction: 3 s on 4 vCPUs (AMD EPYC).", "HSE06 ΔSCF core-level binding energy from a ground state and a core-hole run (64 atoms, 2×2×2 k-mesh, spin-polarised): 42 min on 32 vCPUs (Intel Xeon).", "r²SCAN single point (8 atoms, 64 k-points, spin-polarised): 10 s on 4 vCPUs (AMD EPYC).", "r²SCAN ΔSCF core-level binding energy from a ground state and a core-hole run (64 atoms, 2×2×2 k-mesh, spin-polarised): 2.9 min on 16 vCPUs (AMD EPYC).", "Together these used 24 vCPU-hours."]}}